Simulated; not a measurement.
{"formula": "Sr3P", "space_group": "R-3m", "property": "plasma frequency and Fermi velocity", "method": {"name": "r²SCAN+rVV10", "program": "The DFT code and BoltzTraP2 26.3.1", "known_error": "In our tests on 28 metals, its plasma frequencies missed the measured ones by 13% in the median and were mostly too high, most of all in the magnets Fe and FeSn, at 1.7 and 2.6 times the measured."}, "notes": ["BoltzTraP2 interpolated the bands from 1008 irreducible k-points. The sums over the Fermi surface are at 300 K, without spin–orbit coupling. The plasma frequency is Drude's, unscreened. All electrons are taken to have one mean free path λ, which isn't calculated. Correlations that make electrons heavier are left out.", "These are the figures of the magnetic order that is given, and can change much with that order."], "caution": "The crystal's structure or ground state is in some doubt; see the notes after the results.", "structure": {"cell": {"a": 4.428, "c": 32.376}, "sites": [["Sr", "3a", 0, 0, 0], ["Sr", "6c", 0, 0, 0.2149], ["P", "3b", 0, 0, 0.5]], "relaxed_in": "r²SCAN+rVV10", "starting_structure": "a calculated one from the Alexandria database"}, "values": {"plasma_frequency_eV": 1.78, "rms_fermi_velocity_1e5_m_per_s": 3.41, "resistivity_times_mean_free_path_1e-16_ohm_m2": 55.7, "lowest_plasma_frequency_eV": 1.21, "highest_plasma_frequency_eV": 2.01, "resistivity_times_mean_free_path_along_best_axis_1e-16_ohm_m2": 43.8, "resistivity_times_mean_free_path_along_worst_axis_1e-16_ohm_m2": 123, "spin_polarisation_of_current_percent": -25}, "ground_state": {"method": "r²SCAN+rVV10", "program": "dft", "energy_above_hull_meV_per_atom": 75, "magnetic_order": "ferromagnetic", "kind_of_order_is_decided_in_this_method": false}, "notes_on_the_results": {"notes": ["The plasma frequency is 2.01 eV in the ab plane and 1.21 along c, with a root mean square of 1.78.", "The resistivity times λ is 43.8 × 10⁻¹⁶ Ω m² in the ab plane and 123 along c, with a harmonic mean of 55.7.", "The mean plasma frequency is 1.09 eV for the majority spin and 1.41 eV for the minority spin, which add in squares. In these sums the two spins have 0.17 and 0.31 states per eV and atom, with root-mean-square velocities of 3.53 and 3.35 × 10⁵ m/s. With one relaxation time, the current's spin polarisation is 25%, in favour of the minority spin.", "The remaining notes are on the crystal's structure and ground state.", "The magnetic order is undecided, since no order with opposed spins was tried. DFT often gives a metal weak moments that the real one lacks, so this one's may not be real."]}, "run_times": {"this_property": ["r²SCAN+rVV10 single point with band energies, 7 runs (4 atoms, 1,350 k-points, spin-polarised): from 14 s (bands at 60 k-points) to 34 s (bands at 320 k-points) on 16 vCPUs (AMD EPYC), summing to 2.3 min.", "BoltzTraP2, band interpolation and Boltzmann transport, 4 runs (4 atoms, 7 bands): from 3 s (60 irreducible k-points) to 7 s (1,008 irreducible k-points) on 4 vCPUs (Intel Xeon), summing to 16 s.", "Together these used 38 vCPU-minutes."]}}